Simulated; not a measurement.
{"formula": "SrAl2GeO6", "space_group": "C2/c", "property": "band gap under pressure", "method": {"name": "r²SCAN, from cells of slightly less and more volume with the shape and atoms relaxed, at 0 K", "program": "dft", "known_error": "In our tests of r²SCAN on nine mostly stiff crystals without moments, the gap's dE/d ln V was on average 1.0 eV from the measured one and its dE/dP 7 meV per GPa, though a soft crystal's error per GPa can be many times that."}, "notes": ["The remaining notes are on the crystal's structure and ground state.", "The gap in r²SCAN is typically 20 to 30% too narrow, by our tests."], "caution": "Some of these results are doubtful; see the notes after them.", "values": {"gap_slope_with_pressure_meV_per_GPa": 5.4, "gap_slope_with_log_volume_eV": -0.26, "least_direct_gap_slope_with_log_volume_eV": -1.12, "hydrostatic_bulk_modulus_GPa": 48.8}, "structure": {"cell": {"a": 9.625, "b": 10.931, "c": 5.618, "beta": 110.07}, "sites": [["Sr", "4e", 0, 0.1542, 0.25], ["Al", "8f", 0.2362, 0.08, 0.8419], ["Ge", "4e", 0, 0.6947, 0.25], ["O", "8f", 0.0779, 0.3739, 0.0439], ["O", "8f", 0.1354, 0.2117, 0.698], ["O", "8f", 0.179, 0.0229, 0.0849]], "relaxed_in": "r²SCAN", "starting_structure": "a calculated one from the Alexandria database"}, "ground_state": {"method": "r²SCAN", "program": "dft", "energy_above_hull_meV_per_atom": 60, "band_gap_eV": 4.49, "magnetic_order": "none"}, "notes_on_the_results": {"notes": ["With 2% less and more volume (steps of 0.02 in ln V), and the shape and atoms relaxed, the pressure changes by +1.04 and −0.91 GPa, which is a bulk modulus of 48.8 GPa. Each 1% of volume changes a by 0.65%, b by 0.37% and c by 0.15%, and the angles too.", "The r²SCAN gap changes by +5 meV when squeezed and by −6 meV when stretched, so dE/d ln V is −0.26 eV and dE/dP is 5.4 meV per GPa.", "The least direct gap changes by +21 meV when squeezed and by −23 meV when stretched, so its dE/d ln V is −1.12 eV and its dE/dP is 23.0 meV per GPa.", "A slope of under 1 eV in the volume is within the method's error, so even its sign is unsure."]}, "run_times": {"this_property": ["r²SCAN relaxation in a fixed cell, 7 runs (20 atoms, 144 k-points): from 15 s (2 steps) to 24 s (5 steps) on 16 vCPUs (AMD EPYC), summing to 2.4 min.", "r²SCAN single point with band energies, 3 runs (20 atoms, 36 k-points, bands at 60 k-points): 8 to 12 s each on 16 vCPUs (AMD EPYC), summing to 28 s.", "Together these used 45 vCPU-minutes."]}}